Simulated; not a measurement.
{"formula": "MnNi3", "space_group": "Pmmn", "property": "electric field gradients and quadrupole couplings", "method": {"name": "r²SCAN", "program": "our DFT code", "known_error": "In our tests on 74 crystals, none a known magnet or with a U, 83 quadrupole couplings lay typically 10% from the measured ones, but small ones can be far off, and in four salts with nearly degenerate d orbitals Fe's Mössbauer splittings were mostly 1.6 to 3 times too large."}, "notes": ["The gradients are for atoms at rest. Vzz is the tensor's principal value of largest size. A coupling is the size of eQVzz/h, for the isotope's tabulated quadrupole moment Q (Stone, IAEA, INDC(NDS)-0833, 2021). A site's number counts its element's sites in the structure's order.", "The gradients are those of the magnetic state, whose order, uneven filling of the orbitals or slight distortion can give a site a gradient or an asymmetry that the structure's symmetry forbids. Where it makes a site's atoms differ, the largest is given. An NQR line leaves out the hyperfine field of that order, which would split it.", "The remaining notes are on the crystal's structure and ground state.", "r²SCAN can give a metal moments that are too large, or that the real one lacks, and can choose the wrong order."], "caution": "Some of these results are doubtful; see the notes after them.", "values": {"sites": {"Mn": {"Vzz_1e21_V_per_m2": -0.29, "asymmetry": 0.2, "Vzz_axis": "along c", "isotope": "55Mn", "quadrupole_coupling_size_MHz": 2.34, "highest_NQR_line_MHz": 0.696}, "Ni1": {"Vzz_1e21_V_per_m2": -2.27, "asymmetry": 0.12, "isotope": "61Ni", "quadrupole_coupling_size_MHz": 8.87, "highest_NQR_line_MHz": 4.45}, "Ni2": {"Vzz_1e21_V_per_m2": 1.85, "asymmetry": 0.18, "isotope": "61Ni", "quadrupole_coupling_size_MHz": 7.23, "highest_NQR_line_MHz": 3.64}}}, "structure": {"origin_choice": 2, "cell": {"a": 4.087, "b": 5.049, "c": 4.361}, "sites": [["Mn", "2a", 0.25, 0.25, 0.1646], ["Ni", "2b", 0.25, 0.75, 0.1842], ["Ni", "4e", 0.25, 0.0017, 0.6666]], "relaxed_in": "r²SCAN", "starting_structure": "a calculated one from the Alexandria database"}, "ground_state": {"method": "r²SCAN", "program": "our DFT code", "energy_above_hull_meV_per_atom": 72, "magnetic_order": "ferromagnetic"}, "notes_on_the_results": {"notes": ["At Mn, a coarser mesh of k-points changes the gradient by 8%.", "By Löwdin's projections, Mn's d orbitals hold 5.72 electrons, and dxy + dx²−y² − (dxz + dyz)/2 − dz² is −0.02, with z along the axis of Vzz. These counts move charge from anions to cations, so they compare only between sites with like neighbours, and to about 0.03 electron. A positive imbalance makes Vzz more positive, but uneven p orbitals, which aren't counted, often outweigh it.", "The gradient at Ni1 and Ni2 is less sure than the known error says. In our repeats of gradients over 0.3 × 10²¹ V/m² that passed our other checks, our DFT code's and VASP's sizes differed by over a quarter at 17 of 48 sites of Ni and 12 of 44 of Ir, against 4% of all others.", "At Ni1 and Ni2, a coarser mesh of k-points may change the gradient by up to a quarter, or by 0.04 × 10²¹ V/m² where it is small.", "The remaining notes are on the crystal's structure and ground state.", "The crystal lies 72 meV per atom above another structure of this formula, a measured one (COD 1523338) in space group Pm-3m."]}, "run_times": {"this_property": ["Our DFT code, r²SCAN single point with electric field gradients, 2 runs (8 atoms, spin-polarised): 41 s (1,980 k-points) and 2.1 min (4,320 k-points) on 16 vCPUs (AMD EPYC).", "Our DFT code, r²SCAN single point (8 atoms, 960 k-points, spin-polarised): 48 s on 16 vCPUs (AMD EPYC).", "Together these used 57 vCPU-minutes."]}}